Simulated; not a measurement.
{"formula": "Tl2USnSe4", "space_group": "P2/m", "property": "electric field gradients and quadrupole couplings", "method": {"name": "r²SCAN+rVV10", "program": "dft", "known_error": "In our tests on 74 crystals, none a known magnet or with a U, 83 quadrupole couplings lay typically 10% from the measured ones, but small ones can be far off, and in four salts with nearly degenerate d orbitals Fe's Mössbauer splittings were mostly 1.6 to 3 times too large."}, "notes": ["The gradients are for atoms at rest. Vzz is the tensor's principal value of largest size. A site's number counts its element's sites in the structure's order.", "Spin–orbit coupling is left out, which can move the gradients at and beside Tl, U and Sn. In our tests it moved some heavy elements' by next to nothing, and Bi's in Bi₂Se₃ by over half.", "We haven't compared a gradient at Tl1 and Tl2 with measurement, so the known error doesn't cover it.", "The gradients are those of the magnetic state, whose order, uneven filling of the orbitals or slight distortion can give a site a gradient or an asymmetry that the structure's symmetry forbids. Where it makes a site's atoms differ, the largest is given.", "The remaining notes are on the crystal's structure and ground state.", "A partly filled 5f shell has several states in r²SCAN, and a calculation can end in one that is up to 0.1 eV per atom above the lowest, with another gap and another ranking of the magnetic orders.", "The ground state's moments on uranium are the spins alone, without the orbital moments that spin–orbit coupling brings. The real moments on uranium, and their order, may be quite different, or they may vanish.", "r²SCAN puts the filled 5f levels of uranium too high and the empty ones too low, so the real gap may be much wider than r²SCAN's. The ground state leaves out spin–orbit coupling, which may narrow or close its gap.", "r²SCAN+rVV10 can choose the wrong magnetic order, or give one to a crystal that really has none."], "caution": "The crystal's structure or ground state is in some doubt; see the notes after the results.", "structure": {"cell": {"a": 7.418, "b": 4.252, "c": 7.866, "beta": 107.58}, "sites": [["Tl", "1a", 0, 0, 0], ["Tl", "1e", 0.5, 0.5, 0], ["U", "1f", 0, 0.5, 0.5], ["Sn", "1g", 0.5, 0, 0.5], ["Se", "2m", 0.2255, 0, 0.7075], ["Se", "2n", 0.2455, 0.5, 0.2911]], "relaxed_in": "r²SCAN+rVV10", "starting_structure": "a calculated one from the Alexandria database"}, "values": {"sites": {"Tl1": {"Vzz_1e21_V_per_m2": -5.87, "asymmetry": 0.29}, "Tl2": {"Vzz_1e21_V_per_m2": -4.43, "asymmetry": 0.16}, "U": {"Vzz_1e21_V_per_m2": null}, "Sn": {"Vzz_1e21_V_per_m2": 1.59, "asymmetry": 0.27}, "Se1": {"Vzz_1e21_V_per_m2": 7.7, "asymmetry": 0.55, "Vzz_axis": "along its bonds to Sn and Tl"}, "Se2": {"Vzz_1e21_V_per_m2": -8.03, "asymmetry": 0.16, "Vzz_axis": "towards a neighbouring U"}}}, "ground_state": {"method": "r²SCAN+rVV10", "program": "dft", "energy_above_hull_meV_per_atom": 8, "magnetic_order": "ferromagnetic", "kind_of_order_is_decided_in_this_method": false}, "notes_on_the_results": {"notes": ["In 10²¹ V/m², Vzz comes out as +11.1 (asymmetry 0.73) at U. That isn't given as a value, since the f shell may be partly filled, and this calculation can't be relied on for which of its orbitals are filled.", "By Löwdin's projections, Se1's p orbital along the axis of Vzz holds 1.45 electrons, and the two across it 1.52 each on average; Se2's p orbital along the axis of Vzz holds 1.52 electrons, and the two across it 1.48 each on average. These counts move charge from anions to cations, so they compare only between sites with like neighbours, and to about 0.03 electron. In our tests an imbalance of under 0.2 electron followed the gradient poorly.", "The remaining notes are on the crystal's structure and ground state.", "The magnetic order is undecided, since the states that were compared may fill their orbitals differently."]}, "run_times": {"this_property": ["r²SCAN+rVV10 single point with electric field gradients (8 atoms, 168 k-points, spin-polarised): 33 s on 16 vCPUs (Intel Xeon).", "r²SCAN+rVV10 single point (8 atoms, 168 k-points, spin-polarised): 60 s on 16 vCPUs (Intel Xeon).", "Together these used 25 vCPU-minutes."]}}